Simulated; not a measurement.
{"formula": "AgCu2GeS4", "space_group": "I-42m", "property": "relaxed structure and formation energy", "method": {"name": "r²SCAN", "program": "dft", "known_error": "On compounds other than oxides and halides in our tests, it missed measured formation enthalpies by 0.06 eV per atom and volumes by 1.6% on average. Its competing phases and elements may have used any of our builds. Put on one zero, their energies agreed within 0.13 meV per atom in nine of ten, but about one magnetic run in fifty ended in another state."}, "notes": ["A learned potential took the relaxation's first steps, and DFT finished it. No distortion of lower symmetry was looked for, except any that an order of spins or orbitals brings, so the crystal may be unstable against one.", "The hull is built from a list of measured and predicted phases of these elements, in the same method. Most of those were relaxed by a learned potential and then loosely by DFT, which in a few left the potential's cell as it was.", "In our tests the cohesive energies of 22 transition metals missed by 0.4 eV per atom on average, and a compound carries its elements' errors in proportion.", "The states at the Fermi level are averaged over about 0.1 eV.", "The formation energy is relative to fcc Ag, fcc Cu, diamond Ge and orthorhombic S₈.", "Our list of phases has no other structure of this formula, so none was compared."], "caution": "Some of these results are doubtful; see the notes after them.", "values": {"formation_energy_eV_per_atom": -0.361, "energy_above_hull_meV_per_atom": 11, "cohesive_energy_eV_per_atom": 3.66, "band_gap_eV": 0.0, "states_at_fermi_level_per_eV_per_atom": 0.77, "unenhanced_sommerfeld_coefficient_mJ_per_K2_per_mol_of_atoms": 1.81, "density_g_per_cm3": 4.69, "volume_Å3_per_atom": 19.3, "magnetic_order": "none", "kind_of_order_is_decided_in_this_method": false, "list_of_orders": [{"order": "parallel spins", "energy_meV_per_magnetic_atom": -1.3}, {"order": "no moments", "energy_meV_per_magnetic_atom": 0}], "dimensions_of_bonding": 3, "is_polar": false, "nearest_neighbours_Å": {"Ge–S": 2.24, "Cu–S": 2.29, "Ag–S": 2.5}, "neighbours": {"Ag": "4 S at 2.50 Å [AgS₄ tetrahedron, angles 107 to 114°]", "Cu": "4 S at 2.29 Å [CuS₄ tetrahedron, angles 106 to 117°]", "Ge": "4 S at 2.24 Å [GeS₄ tetrahedron, angles 105 to 112°]", "S": "1 Ge at 2.24 Å, 2 Cu at 2.29 Å and 1 Ag at 2.50 Å"}, "shortest_distances_of_other_pairs_Å": {"Ag–Cu": 3.76, "Cu–Ge": 3.76, "Ag–Ge": 3.88, "Cu–Cu": 3.88}, "lowest_mixture_of_other_formulas": [{"formula": "Cu3GeS4", "space_group": "I-42m", "share_of_atoms": 0.667, "formation_energy_eV_per_atom": -0.429, "structure_is_from": "Alexandria"}, {"formula": "Ag10Ge3S11", "space_group": "P-1", "share_of_atoms": 0.25, "formation_energy_eV_per_atom": -0.268, "structure_is_by_analogy": true}, {"formula": "Ag2GeS3", "space_group": "Cc", "share_of_atoms": 0.062, "formation_energy_eV_per_atom": -0.301, "structure_is_from": "our own calculations"}, {"formula": "S", "share_of_atoms": 0.021}], "energy_above_that_mixture_meV_per_atom": 11}, "structure": {"cell": {"a": 5.481, "c": 10.279}, "sites": [["Ag", "2a", 0, 0, 0], ["Cu", "4d", 0, 0.5, 0.25], ["Ge", "2b", 0, 0, 0.5], ["S", "8i", 0.2296, 0.2296, 0.3669]], "relaxed_in": "r²SCAN", "before_relaxation": {"source": "a calculated one from the Alexandria database", "space_group": "I-42m", "cell": {"a": 5.524, "c": 10.408}, "sites": [["Ag", "2a", 0, 0, 0], ["Cu", "4d", 0, 0.5, 0.25], ["Ge", "2b", 0, 0, 0.5], ["S", "8i", 0.2305, 0.2305, 0.3667]]}}, "notes_on_the_results": {"notes": ["Through its 4 S, Ag shares corners with 8 Cu and 4 Ge. Through its 4 S, Cu shares corners with 4 Ag, 4 Cu (Cu–S–Cu 116°) and 4 Ge. Through its 4 S, Ge shares corners with 4 Ag and 8 Cu.", "The magnetic order is undecided, since the lowest states are too close to rank with confidence. One of them has a net moment of 0.4 μB per formula unit, and the values are for another.", "This is the lowest state found from eight collinear starts. The list's distances and energies, per Cu, are from rougher runs with fewer k-points, on the structure relaxed from parallel spins. The differences below zero are too small for those runs to tell, and the lowest had no final run."]}, "run_times": {"relaxation_and_ground_state": ["The learned potential PET-MAD, first guess at the structure, which DFT may not use (8 atoms): 14 s on 4 vCPUs (AMD EPYC).", "r²SCAN single point, 10 runs: from 9 s (8 atoms, 256 k-points, light settings) to 37 s (16 atoms, 100 k-points, spin-polarised, light settings) on 4 vCPUs (AMD EPYC), summing to 3.0 min.", "r²SCAN single point, 2 runs (16 atoms, 128 k-points, spin-polarised, light settings): 17 to 24 s each on 16 vCPUs (AMD EPYC).", "r²SCAN relaxation (8 atoms, 245 k-points, 5 steps): 21 s on 4 vCPUs (AMD EPYC).", "r²SCAN single point with band energies (8 atoms, 288 k-points, bands at 153 k-points): 32 s on 4 vCPUs (AMD EPYC).", "Together these used 28 vCPU-minutes."]}}